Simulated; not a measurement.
{"material": "amorphous SiO₂/largely crystalline HfO₂ with an oxide layer of Zr, at 10.9×10¹⁴ cations/cm²", "family": "thinner and thicker dipole layers between amorphous silica and largely crystalline hafnia", "design": {"dopant": "Zr", "codopant": null, "share": 50, "cations": 12}, "added_cations_1e14_per_cm2": {"Zr": 10.88}, "method": "Learned potentials made this structure. NEP89 quenched the two films, and PET-MAD relaxed them, and then, with every mass set to 25 u, melted the middle of the stack at 5000 K, held it at 3200 K for 4.5 ps, cooled it to 1400 K in 9 ps and then to 100 K, and relaxed it. r²SCAN at 500 eV (PAW, Γ point, dipole correction) then relaxed it for up to 12 steps, towards 0.12 eV/Å. Atoms tagged 0 stayed where the potentials put them, and those tagged 2 moved as one body. The undoped stacks' and crystalline oxides' values were calculated beforehand in the DFT code, with the same PAW files. A threshold shift is the vacuum step of a blank, which is the same stack with a layer of HfO₂, less this stack's. The blank's layer has as many cations as this one. What HSE06 adds to the blank is taken from a blank with eight. No cell was tested for whether bonds still join the silica to the hafnia.", "check_against_measurements": "At this dose the method failed its check. With La, Al and Y, mean shifts from the blank were 0.37 V off, where predicting no shift gives 0.29, though the three came out in the measured order. From the stack with no layer, which wasn't the check's zero, they were 0.20 V off. The measured values were interpolated or scaled from other doses, and the other elements and quantities are unchecked at this one. No measured shift was compared for Zr.", "limits": "There is no silicon channel, gate metal or fixed charge, and the layer was put at the interface by hand. The potentials have no explicit long-range electrostatics. PET-MAD's energies favour large dipoles more than r²SCAN's do, so it probably exaggerates differences between layers. The slab's free faces can set its gap. The melt's height is fixed by an assumed volume for each oxide, which the added thickness mostly repeats.", "note": "This is one small glass. Its step scatters from glass to glass by 0.6 to 1.2 V, depending on the layer, so only the mean of many is a prediction. A state's shares are as the DFT code divides it among the atoms, and another division would give other shares.", "zero_of_the_shifts": "The blank only adds HfO₂ to HfO₂, which should shift nothing, yet its vacuum step lies 0.41 ± 0.05 V from that of the stack with no layer, for an unknown cause. So the zero of these shifts is unsure by about that much, and those from the blank were mostly more negative than the measured ones. This layer's mean shift is negative from the blank and positive from the stack with no layer, so the calculation doesn't show which way it moves a threshold.", "threshold_shift_of_all_cells_V": {"mean": -0.118, "standard_error": 0.066, "cells": 128, "mean_from_the_stack_with_no_layer": 0.292}, "r2SCAN": {"vacuum_step_hafnia_less_silica_eV": -2.129, "slab_gap_eV": 3.597, "highest_filled_state_shares": {"Si": 0.02, "O": 0.95, "Hf": 0.0, "Zr": 0.03}, "lowest_empty_state_shares": {"Si": 0.0, "O": 0.39, "Hf": 0.6, "Zr": 0.01}, "threshold_shift_V": 0.406, "largest_force_left_eV_per_angstrom": 0.439, "dopants": {"Zr": {"effective_coordination_number": 5.39, "oxygen_bond_angstrom": 2.093, "share_of_its_oxygens_on_Si": 0.31, "share_of_its_oxygens_on_Hf": 0.41}}, "Si_O_Si_bridges": 42, "oxygens_on_one_Si": 12, "O_O_bonds": 0}, "structure_from_the_learned_potentials": {"cell_angstrom": [10.5, 10.5, 31.0], "elements": "Si Si O O Si O O Si O Si Si Si O O O O Si Si O O O O Si O O O O O Si O Si O O O O O Si O Si O Si O O O O O O O O O Si O Si Si Si Si O Si O O O O O Si Si O O O O O O Si O O O O O O Hf O O O O O Hf O O Hf O Hf O O Hf O O O Hf Hf O Hf Hf O O Hf O O O O Hf Hf O Hf Hf Hf O O O O Hf O O O O O O O Hf O Hf Hf O O Hf O O O O Hf Hf Hf O Hf O O O Zr Zr O O Zr O Zr O Zr Zr O O O Zr O O Zr O O O Zr Zr O O Zr O O O O O O O O Zr O", "tags": "100111101110010111010010101001011010100111000111111010001110000100111010112212212112222221111121121222211212222121211112221111112122212121211122111111111111111111111111111111111111", "positions_angstrom": [[7.117, 6.636, 12.84], [10.06, 7.42, 6.585], [2.42, 7.739, 7.723], [1.564, 8.319, 11.965], [8.921, 2.465, 13.292], [0.608, 3.405, 9.748], [6.119, 6.139, 11.603], [6.4, 3.985, 7.131], [3.518, 8.1, 10.144], [2.985, 1.623, 12.041], [6.154, 1.384, 12.569], [7.18, 6.887, 6.279], [9.618, 8.591, 7.637], [2.529, 2.074, 16.255], [2.889, 2.609, 8.648], [0.535, 9.506, 9.924], [7.827, 3.689, 9.79], [0.636, 3.423, 11.367], [6.654, 5.325, 6.189], [0.338, 4.92, 11.91], [2.307, 5.9, 5.928], [6.117, 7.909, 5.548], [5.397, 4.682, 11.37], [0.992, 3.598, 7.122], [4.276, 4.438, 10.219], [8.722, 7.001, 5.719], [10.158, 7.147, 10.564], [6.251, 1.048, 8.695], [8.091, 9.01, 8.002], [4.832, 4.383, 12.913], [3.432, 8.661, 8.574], [2.344, 0.645, 10.914], [2.15, 3.002, 11.792], [0.709, 1.144, 8.569], [6.917, 0.635, 11.346], [4.889, 4.062, 7.701], [9.626, 5.808, 11.285], [2.571, 5.163, 8.402], [4.986, 8.916, 6.173], [9.556, 9.279, 12.112], [1.587, 0.136, 9.534], [8.997, 1.029, 13.961], [0.806, 8.001, 5.681], [0.138, 6.085, 7.346], [6.625, 2.439, 6.55], [6.257, 0.395, 13.853], [8.319, 2.122, 9.702], [6.868, 5.71, 14.164], [9.923, 2.492, 11.981], [8.648, 6.251, 12.464], [2.977, 7.567, 11.629], [2.778, 10.134, 8.566], [0.154, 8.577, 11.191], [1.266, 2.675, 8.456], [3.678, 4.028, 8.768], [6.469, 0.862, 7.07], [2.749, 5.95, 11.752], [3.052, 2.369, 14.782], [6.563, 3.682, 10.806], [7.447, 4.266, 8.331], [7.717, 10.283, 7.014], [4.834, 8.659, 7.779], [3.55, 8.438, 5.486], [7.413, 0.752, 9.809], [1.484, 5.181, 7.176], [7.299, 7.582, 7.764], [4.642, 1.723, 11.996], [8.005, 9.761, 9.456], [4.711, 2.427, 14.922], [5.354, 0.035, 6.146], [3.821, 7.638, 13.055], [2.321, 7.546, 6.109], [9.428, 3.732, 14.171], [10.36, 4.394, 21.537], [3.639, 4.323, 25.462], [6.084, 7.817, 25.51], [7.934, 9.633, 19.842], [6.404, 6.065, 23.698], [7.521, 0.817, 23.978], [2.002, 8.96, 16.489], [3.683, 6.062, 23.502], [1.6, 6.223, 14.853], [2.532, 6.105, 19.903], [8.938, 9.565, 23.501], [7.521, 4.316, 23.984], [8.892, 7.818, 25.459], [3.638, 0.818, 25.453], [2.272, 7.814, 23.98], [6.079, 0.813, 25.503], [1.319, 4.382, 20.048], [5.359, 9.551, 19.707], [2.588, 0.701, 21.772], [9.253, 9.64, 21.428], [9.819, 8.672, 14.771], [8.886, 0.819, 25.454], [7.17, 2.748, 16.023], [1.272, 7.789, 20.277], [10.186, 6.065, 25.087], [10.281, 7.766, 21.677], [2.272, 4.316, 23.984], [4.937, 9.563, 25.082], [6.403, 2.567, 23.696], [1.158, 9.566, 23.7], [6.47, 4.415, 19.687], [5.237, 3.992, 18.094], [6.083, 4.312, 25.514], [7.997, 4.519, 18.049], [8.931, 2.57, 23.502], [4.935, 6.064, 25.09], [2.269, 0.817, 23.982], [3.682, 2.573, 23.503], [9.145, 6.047, 21.468], [7.524, 7.815, 23.983], [3.815, 2.357, 21.373], [1.153, 6.065, 23.693], [7.6, 2.605, 19.843], [2.837, 8.944, 19.668], [7.753, 7.896, 21.791], [9.061, 2.699, 21.357], [8.89, 4.323, 25.46], [3.685, 9.563, 23.497], [1.152, 2.566, 23.692], [2.495, 7.822, 21.891], [5.044, 7.749, 21.552], [5.268, 6.182, 19.543], [10.436, 6.146, 19.577], [0.72, 0.995, 19.516], [7.193, 2.669, 13.08], [10.185, 9.564, 25.089], [3.976, 5.985, 21.352], [0.834, 7.813, 25.51], [0.828, 0.817, 25.511], [4.934, 2.566, 25.088], [5.03, 4.189, 21.179], [0.833, 4.313, 25.51], [7.785, 4.346, 21.834], [3.642, 7.816, 25.452], [3.914, 9.535, 21.358], [10.183, 2.566, 25.086], [6.533, 7.865, 20.087], [4.836, 1.952, 19.577], [6.474, 0.775, 20.104], [6.408, 9.564, 23.69], [8.932, 6.067, 23.501], [10.248, 1.007, 21.375], [4.083, 5.613, 17.634], [6.238, 0.918, 15.914], [2.307, 2.598, 19.905], [5.127, 0.733, 21.687], [0.584, 7.756, 15.837], [9.971, 8.186, 17.594], [3.253, 5.773, 13.684], [2.51, 4.325, 18.01], [0.39, 4.336, 15.342], [6.018, 4.082, 14.785], [4.164, 7.569, 17.466], [7.453, 7.782, 18.114], [7.781, 0.839, 21.796], [8.402, 9.583, 13.718], [10.235, 2.909, 19.514], [0.245, 9.528, 19.963], [8.634, 2.582, 17.73], [10.238, 3.139, 16.73], [2.283, 3.792, 14.419], [7.78, 6.086, 19.969], [8.474, 9.623, 17.7], [3.45, 9.416, 17.711], [2.7, 1.278, 13.614], [4.624, 0.489, 17.021], [8.944, 6.365, 18.07], [7.178, 0.895, 17.942], [10.044, 5.901, 16.404], [7.054, 8.187, 13.185], [8.876, 4.791, 10.285], [4.51, 5.219, 15.625], [2.368, 0.64, 18.439], [9.769, 0.728, 18.114], [2.534, 4.326, 21.785], [3.439, 2.352, 18.022], [7.612, 9.876, 15.904]]}, "structure_after_r2SCAN": {"cell_angstrom": [10.5, 10.5, 31.0], "elements": "Si Si O O Si O O Si O Si Si Si O O O O Si Si O O O O Si O O O O O Si O Si O O O O O Si O Si O Si O O O O O O O O O Si O Si Si Si Si O Si O O O O O Si Si O O O O O O Si O O O O O O Hf O O O O O Hf O O Hf O Hf O O Hf O O O Hf Hf O Hf Hf O O Hf O O O O Hf Hf O Hf Hf Hf O O O O Hf O O O O O O O Hf O Hf Hf O O Hf O O O O Hf Hf Hf O Hf O O O Zr Zr O O Zr O Zr O Zr Zr O O O Zr O O Zr O O O Zr Zr O O Zr O O O O O O O O Zr O", "tags": "100111101110010111010010101001011010100111000111111010001110000100111010112212212112222221111121121222211212222121211112221111112122212121211122111111111111111111111111111111111111", "positions_angstrom": [[7.086, 6.553, 12.811], [10.06, 7.42, 6.585], [2.42, 7.739, 7.723], [1.548, 8.331, 11.927], [8.901, 2.41, 13.254], [0.541, 3.421, 9.7], [6.156, 6.037, 11.546], [6.4, 3.985, 7.131], [3.545, 8.116, 10.132], [2.985, 1.612, 11.85], [6.124, 1.451, 12.4], [7.18, 6.887, 6.279], [9.618, 8.591, 7.637], [1.844, 1.988, 15.807], [2.889, 2.609, 8.648], [0.444, 9.508, 9.931], [7.829, 3.654, 9.764], [0.592, 3.395, 11.319], [6.654, 5.325, 6.189], [0.31, 4.878, 11.906], [2.307, 5.9, 5.928], [6.117, 7.909, 5.548], [5.403, 4.612, 11.315], [0.992, 3.598, 7.122], [4.259, 4.456, 10.203], [8.722, 7.001, 5.719], [10.124, 7.116, 10.573], [6.251, 1.048, 8.695], [8.091, 9.01, 8.002], [4.794, 4.311, 12.831], [3.432, 8.661, 8.574], [2.316, 0.574, 10.84], [2.135, 2.975, 11.628], [0.709, 1.144, 8.569], [6.961, 0.629, 11.292], [4.889, 4.062, 7.701], [9.604, 5.78, 11.305], [2.571, 5.163, 8.402], [4.986, 8.916, 6.173], [9.537, 9.143, 12.229], [1.537, 0.088, 9.492], [8.864, 0.943, 13.869], [0.806, 8.001, 5.681], [0.138, 6.085, 7.346], [6.625, 2.439, 6.55], [6.027, 0.444, 13.654], [8.362, 2.106, 9.639], [6.822, 5.631, 14.14], [9.901, 2.436, 11.933], [8.648, 6.225, 12.512], [2.952, 7.57, 11.576], [2.778, 10.134, 8.566], [0.114, 8.551, 11.199], [1.266, 2.675, 8.456], [3.678, 4.028, 8.768], [6.469, 0.862, 7.07], [2.668, 5.962, 11.634], [2.784, 2.334, 14.536], [6.522, 3.573, 10.73], [7.447, 4.266, 8.331], [7.717, 10.283, 7.014], [4.834, 8.659, 7.779], [3.55, 8.438, 5.486], [7.45, 0.748, 9.757], [1.484, 5.181, 7.176], [7.299, 7.582, 7.764], [4.63, 1.778, 11.786], [8.018, 9.743, 9.456], [4.367, 2.463, 14.978], [5.354, 0.035, 6.146], [3.774, 7.594, 13.004], [2.321, 7.546, 6.109], [9.512, 3.549, 14.203], [9.635, 4.188, 21.29], [2.891, 4.136, 25.003], [5.337, 7.63, 25.051], [7.394, 9.37, 19.4], [5.656, 5.878, 23.239], [6.773, 0.63, 23.519], [1.564, 8.914, 16.217], [2.936, 5.875, 23.043], [1.496, 6.174, 14.861], [1.884, 5.847, 19.353], [8.19, 9.378, 23.042], [6.774, 4.13, 23.525], [8.144, 7.631, 25.0], [2.89, 0.631, 24.994], [1.525, 7.628, 23.52], [5.332, 0.626, 25.044], [0.578, 4.201, 19.812], [4.735, 9.378, 19.222], [1.832, 0.59, 21.147], [8.634, 9.464, 21.009], [9.25, 8.685, 15.142], [8.138, 0.632, 24.995], [6.897, 2.543, 15.784], [0.52, 7.594, 19.639], [9.438, 5.878, 24.628], [9.577, 7.551, 21.113], [1.525, 4.13, 23.525], [4.19, 9.376, 24.622], [5.655, 2.38, 23.236], [0.41, 9.379, 23.241], [5.852, 4.202, 19.336], [4.614, 3.837, 17.718], [5.336, 4.125, 25.054], [7.41, 4.314, 17.681], [8.184, 2.384, 23.042], [4.187, 5.877, 24.63], [1.522, 0.63, 23.523], [2.935, 2.386, 23.044], [8.44, 5.855, 21.036], [6.776, 7.628, 23.524], [3.244, 2.196, 20.906], [0.406, 5.878, 23.234], [7.051, 2.407, 19.405], [2.212, 8.692, 19.205], [7.038, 7.67, 21.362], [8.408, 2.473, 20.979], [8.142, 4.136, 25.0], [2.938, 9.376, 23.038], [0.405, 2.379, 23.233], [1.786, 7.586, 21.394], [4.381, 7.602, 21.068], [4.658, 5.998, 19.143], [9.762, 5.757, 19.262], [0.33, 0.835, 19.331], [7.172, 2.676, 12.998], [9.437, 9.378, 24.63], [3.252, 5.868, 20.887], [0.087, 7.626, 25.05], [0.081, 0.63, 25.052], [4.187, 2.379, 24.629], [4.316, 4.042, 20.774], [0.085, 4.126, 25.051], [7.034, 4.144, 21.359], [2.894, 7.629, 24.993], [3.223, 9.313, 20.89], [9.436, 2.379, 24.627], [5.928, 7.678, 19.608], [4.359, 1.852, 19.172], [5.894, 0.564, 19.622], [5.661, 9.377, 23.231], [8.184, 5.88, 23.042], [9.566, 0.816, 21.11], [3.585, 5.57, 17.236], [5.804, 0.808, 15.697], [1.864, 2.666, 19.364], [4.408, 0.512, 21.226], [0.243, 7.588, 15.742], [9.817, 7.868, 17.721], [3.091, 5.738, 13.579], [2.012, 4.262, 17.095], [0.467, 4.129, 15.487], [5.847, 4.043, 14.67], [3.808, 7.524, 17.099], [7.094, 7.587, 17.605], [7.072, 0.631, 21.348], [8.157, 9.556, 13.642], [9.723, 2.65, 19.331], [-0.22, 9.449, 19.763], [8.237, 2.37, 17.45], [9.892, 3.11, 16.806], [2.165, 3.79, 14.133], [7.125, 5.913, 19.519], [8.165, 9.382, 17.249], [3.035, 9.329, 17.405], [2.681, 1.199, 13.393], [4.086, 0.474, 16.708], [8.418, 6.058, 17.651], [6.721, 0.612, 17.62], [9.773, 5.739, 16.19], [6.902, 8.108, 13.068], [8.819, 4.768, 10.334], [4.35, 5.272, 15.355], [1.927, 0.553, 18.144], [9.333, 0.508, 17.847], [1.815, 4.201, 21.415], [2.96, 2.268, 17.547], [7.095, 9.744, 15.594]]}, "run_times": ["melt and quench of 2 cells with the learned potential PET-MAD, 64 runs (180 atoms): 3,702 to 5,894 s each on 4 vCPUs (AMD EPYC, Intel Xeon).", "r²SCAN relaxation, 128 runs (180 atoms): 91 to 1,520 s each on 16 vCPUs (AMD EPYC, Intel Xeon).", "HSE06 single point, 4 runs (180 atoms): 464 to 622 s each on 16 vCPUs (AMD EPYC)."]}